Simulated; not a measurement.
{"material": "P-31c Ti₆O(10-11) on Cmcm ScSi(111)", "family": "joints between two conductors", "design": {"substrate": "ScSi", "film": "Ti6O", "fit": 1}, "method": "One abrupt interface between two stoichiometric slabs in vacuum, at 0 K, with the film strained to the substrate. Indices are on the axes of each space group's standard setting. Each crystal was relaxed beforehand in r²SCAN+rVV10 in VASP. The learned potential PET-MAD ranked its faces and endings, and with D3 chose the arrangement, and but for magnetic metals and some other magnets set the film's thinning and inner displacements and each slab's far face, which DFT holds as they are. r²SCAN+rVV10 in our DFT code (PAW, 480 eV, dipole correction) relaxed up to 6 Å on each side of the interface, and the same atoms of each slab alone, for up to three pairs of endings. The values are those of the pair with the highest work of separation less the cost of its two cuts, which is the potential's less what the bare slabs gain in DFT.", "check_against_measurements": {"summary": "The works were compared with published values for 30 pairs. The 6 pairs of solid elements, whose values rest on estimated surface energies, were 0.27 J/m² off (root mean square), but the 24 of a metal on a carbide, nitride or boride, mostly measured as liquid drops and then raised by 28% (the median by which the solid metals' calculated surface energies exceed their liquids' measured surface tensions), were 1.3 J/m² too high on average, and their differences hardly beat predicting none (1.15 against 1.26 J/m²). The work functions of 41 faces, nearly all of elements, were 0.31 eV off, and 0.11 eV too low on average. Works between other compounds, and the distance, are unchecked. About a fifth of the library was added after this comparison: most of its magnets, ordered alloys and semimetals, every crystal of over 24 atoms, and those with Pr, Nd or a noble gas.", "properties": {"work of separation": {"bar": "missed, with an error in a change of 1.18 J/m², against a bar of 0.45 and 1.44 for predicting no change", "least_change_taken_as_resolved": "1.45 J/m²"}, "contact potential": {"bar": "missed, with an error in a change of 0.41 eV, against a bar of 0.30 and 0.82 for predicting no change", "least_change_taken_as_resolved": "0.45 eV"}}}, "warnings": ["Nothing tests how far the two crystals would react in time, or whether this interface could be grown. Other faces, endings or oxygen contents can give very different values."], "substrate": {"formula": "ScSi", "space_group": "Cmcm", "lattice_lengths_A": [3.986, 9.885, 3.663], "face": "(111)", "cells_in_the_ending": 1, "outer_planes_before_relaxing": "ScSi, ScSi at 0.8 Å, ScSi at 2.7 Å", "on_the_relaxed_bare_face": "each element's outermost atom lies at a depth of 0.0 Å for Si and 0.3 Å for Sc", "bare_work_function_eV": 4.12}, "film": {"formula": "Ti6O", "space_group": "P-31c", "lattice_lengths_A": [5.097, 5.097, 9.437], "face": "(10-11)", "cells_in_the_ending": 1, "outer_planes_before_relaxing": "Ti, Ti at 0.3 Å, Ti at 0.7 Å, Ti at 1.0 Å", "on_the_relaxed_bare_face": "each element's outermost atom lies at a depth of 0.0 Å for Ti and 1.9 Å for O", "note": "The lattice lengths are the unstrained crystal's, and the bare levels the strained film's.", "bare_work_function_eV": 3.62}, "fit": "2 cells of Ti₆O(10-11) on 4 of ScSi(111), with [1-210] along [01-1], in 110.9 Å² and 164 atoms; the film is strained by +3.5% and +0.9% in the plane and −1.9% along its normal", "values": {"work_of_separation_J_per_m2": 3.1, "shortest_distance_across_A": 2.41, "contact_potential_eV": -0.51}, "standard_errors": {"work_of_separation_J_per_m2": 0.02, "contact_potential_eV": 0.02, "shortest_distance_across_A": 0.01}, "definitions": {"work_of_separation_J_per_m2": "The energy to part the interface into two relaxed slabs, with the film still strained.", "shortest_distance_across_A": "The shortest distance between an atom of the substrate and one of the film.", "contact_potential_eV": "The film's work function less the substrate's, on the bare faces that join.", "standard_errors": "Rough allowances for tied endings, a field in a slab, charge in r²SCAN's bands or a semimetal's gap on the k-mesh. They aren't statistical, and leave out the method's own error."}, "search": ["the learned potential PET-MAD, with D3's dispersion, relaxed 48 placings of 3 pairs of endings, and has a work of separation of 3.38 J/m² for this one", "ScSi ends, before relaxing and in one cell of its face, in ScSi, ScSi at 0.8 Å, ScSi at 2.7 Å", "Ti₆O ends, before relaxing and in one cell of its face, in Ti, Ti at 0.3 Å, Ti at 0.7 Å, Ti at 1.0 Å"], "other_endings": ["in the same DFT with Ti₆O ending in Ti, Ti at 0.3 Å, Ti₂ at 0.8 Å, Ti₂O at 1.5 Å, which ranks 0.05 J/m² behind: contact potential −0.55 eV and work of separation 3.07 J/m², with a bare work function of 3.57 eV for Ti₆O and Ti–Si nearest across (its joined cell's furthest atom, of Si, moved 0.59 Å)", "in the same DFT with Ti₆O ending in Ti₂, Ti₂O at 0.8 Å, Ti₂O at 1.5 Å, Ti₂ at 2.1 Å, which ranks 0.11 J/m² behind: contact potential −0.74 eV and work of separation 2.98 J/m², with a bare work function of 3.38 eV for Ti₆O and O–Sc nearest across (its joined cell's furthest atom, of Ti, moved 0.54 Å)", "another pair of endings ties with the first, in this ranking or in the potential's alone, so its values could have come first"], "bonding": "shortest distance across 2.41 Å (Ti–Si, the film's atom first); contacts within 1.17 times their covalent radii and 0.7 Å of both atoms' shortest: Ti–Si 19.8 per nm² at 2.41–3.11 Å, Ti–Sc 18.9 per nm² at 2.60–3.45 Å", "structure": {"cell_A": [[9.168, -5.204, 0.0], [2.981, 10.408, 0.0], [0.0, 0.0, 38.4]], "symbols": "Si Sc Sc Si Si Sc Sc Si Si Sc Sc Si Si Sc Sc Si Si Sc Sc Si Si Sc Sc Si Si Sc Sc Si Si Sc Sc Si Si Sc Sc Si Si Sc Sc Si Si Sc Sc Si Si Sc Sc Si Si Sc Sc Si Si Sc Sc Si Si Sc Sc Si Si Sc Sc Si Si Sc Sc Si Si Sc Sc Si Si Sc Sc Si Si Sc Sc Si Ti Ti Ti O Ti Ti O Ti Ti Ti Ti Ti Ti Ti Ti Ti Ti O Ti Ti O Ti Ti Ti Ti Ti Ti Ti Ti Ti Ti O Ti Ti O Ti Ti Ti Ti Ti Ti Ti Ti Ti Ti O Ti Ti O Ti Ti Ti Ti Ti Ti Ti Ti Ti Ti O Ti Ti O Ti Ti Ti Ti Ti Ti Ti Ti Ti Ti O Ti Ti O Ti Ti Ti Ti Ti Ti Ti", "substrate_atoms": 80, "positions_from_the_learned_potential_A": [[4.41, 0.49, 7.39], [5.72, 2.99, 7.7], [3.17, 5.09, 8.21], [3.05, 2.29, 8.22], [4.44, 3.15, 10.06], [4.28, 0.39, 10.19], [1.69, 2.42, 10.76], [2.99, 4.87, 10.93], [2.98, 0.5, 12.63], [4.26, 2.95, 12.78], [1.7, 4.97, 13.36], [1.5, 2.22, 13.51], [2.98, 3.08, 15.18], [2.78, 0.32, 15.4], [5.54, 2.29, 16.05], [1.5, 4.79, 16.12], [1.48, 0.47, 17.89], [2.72, 2.94, 17.8], [5.65, 4.88, 18.49], [4.77, 2.45, 19.51], [5.9, 5.7, 7.39], [4.23, -2.21, 7.7], [1.68, -0.12, 8.21], [4.54, 7.5, 8.22], [5.93, 8.35, 10.06], [5.77, 5.6, 10.19], [3.18, 7.62, 10.76], [1.5, -0.34, 10.93], [4.47, 5.71, 12.63], [5.75, 8.16, 12.78], [3.2, 10.18, 13.36], [2.99, 7.42, 13.51], [4.47, 8.27, 15.19], [4.25, 5.51, 15.41], [7.0, 7.56, 15.93], [3.02, 9.98, 16.02], [3.05, 5.68, 17.96], [4.31, 8.13, 17.91], [4.16, -0.12, 18.49], [6.7, 7.62, 18.77], [9.74, 0.49, 7.39], [11.05, 2.99, 7.7], [8.5, 5.09, 8.21], [8.38, 2.29, 8.22], [9.77, 3.15, 10.06], [9.61, 0.39, 10.19], [7.02, 2.42, 10.76], [8.32, 4.87, 10.93], [8.3, 0.5, 12.63], [9.59, 2.95, 12.78], [7.03, 4.97, 13.36], [6.83, 2.22, 13.51], [8.32, 3.05, 15.21], [8.12, 0.31, 15.43], [10.89, 2.32, 16.0], [6.8, 4.73, 16.04], [6.93, 0.43, 18.01], [8.31, 2.9, 17.92], [10.74, 4.97, 18.23], [11.09, 2.26, 19.29], [11.23, 5.7, 7.39], [9.56, -2.21, 7.7], [7.01, -0.12, 8.21], [6.89, -2.91, 8.22], [8.28, -2.06, 10.06], [11.1, 5.6, 10.19], [5.53, -2.79, 10.76], [6.83, -0.34, 10.93], [9.8, 5.71, 12.63], [8.1, -2.25, 12.78], [5.54, -0.23, 13.36], [5.34, -2.99, 13.51], [6.82, -2.12, 15.18], [9.61, 5.5, 15.32], [9.35, -2.88, 15.97], [5.37, -0.42, 16.1], [8.25, 5.66, 17.62], [6.61, -2.41, 17.84], [9.51, -0.22, 18.66], [9.12, -3.04, 18.94], [4.61, 0.25, 31.01], [5.58, 8.73, 30.62], [9.43, 3.24, 30.4], [4.64, -1.63, 30.4], [7.35, 1.16, 30.02], [6.66, -1.66, 29.82], [9.41, 1.35, 29.79], [7.37, 6.88, 29.55], [2.28, 6.57, 29.24], [9.25, -0.56, 28.95], [4.2, -0.82, 28.48], [9.37, 4.99, 28.28], [8.96, 2.15, 27.88], [6.66, 0.12, 27.62], [6.16, -2.7, 27.26], [11.46, 3.12, 26.97], [1.75, 5.5, 26.64], [8.93, 5.81, 26.45], [8.67, -1.69, 26.29], [3.44, -1.9, 25.96], [6.15, 0.99, 25.81], [8.77, 3.88, 25.67], [8.21, 1.09, 25.31], [5.95, -0.92, 24.99], [8.47, 6.69, 24.68], [10.72, 2.03, 24.36], [5.73, 1.89, 23.98], [3.42, -0.16, 23.78], [5.91, 7.46, 23.37], [8.24, 2.73, 23.05], [7.67, -0.08, 22.7], [10.27, 2.83, 22.49], [5.45, -2.15, 22.32], [3.14, 8.02, 21.98], [7.55, -1.99, 21.85], [10.0, 0.96, 21.59], [5.0, 0.72, 21.53], [2.88, -1.23, 21.1], [9.58, 3.76, 20.79], [7.29, 1.74, 20.46], [6.9, -0.98, 20.2], [8.12, 6.06, 20.03], [9.2, -2.35, 31.01], [10.16, 6.13, 30.62], [4.85, 5.84, 30.4], [9.22, -4.23, 30.4], [2.76, 3.76, 30.02], [2.07, 0.94, 29.82], [4.82, 3.96, 29.79], [2.78, 9.48, 29.55], [6.86, 3.96, 29.24], [4.67, 2.05, 28.95], [8.78, -3.42, 28.48], [4.79, 7.59, 28.28], [4.37, 4.75, 27.88], [2.08, 2.72, 27.62], [1.58, -0.09, 27.26], [6.88, 5.72, 26.97], [6.33, 2.9, 26.64], [4.35, 8.41, 26.45], [4.09, 0.91, 26.29], [8.02, -4.5, 25.96], [1.56, 3.59, 25.81], [4.18, 6.49, 25.67], [3.63, 3.69, 25.31], [1.37, 1.66, 25.05], [3.91, 9.21, 24.63], [6.11, 4.67, 24.43], [10.31, -0.77, 23.94], [7.96, -2.8, 23.7], [10.55, 4.75, 23.31], [3.7, 5.43, 23.05], [3.13, 2.65, 22.72], [5.74, 5.55, 22.56], [0.95, 0.55, 22.5], [7.84, 5.48, 22.38], [2.97, 0.68, 21.97], [5.54, 3.71, 21.63], [9.65, -1.84, 21.35], [7.53, -3.9, 21.04], [5.29, 6.51, 20.78], [3.0, 4.62, 20.43], [2.39, 1.56, 20.27], [3.33, 9.89, 20.12]], "relaxed_positions_A": [[4.41, 0.49, 7.39], [5.72, 2.99, 7.7], [3.17, 5.09, 8.21], [3.05, 2.29, 8.22], [4.44, 3.15, 10.06], [4.28, 0.39, 10.19], [1.69, 2.42, 10.76], [2.99, 4.87, 10.93], [2.98, 0.5, 12.63], [4.26, 2.95, 12.78], [1.7, 4.97, 13.36], [1.5, 2.22, 13.51], [2.99, 3.09, 15.21], [2.77, 0.34, 15.41], [5.57, 2.32, 16.1], [1.5, 4.82, 16.17], [1.53, 0.49, 17.92], [2.76, 2.97, 17.85], [5.71, 4.89, 18.6], [4.9, 2.39, 19.44], [5.9, 5.7, 7.39], [4.23, -2.21, 7.7], [1.68, -0.12, 8.21], [4.54, 7.5, 8.22], [5.93, 8.35, 10.06], [5.77, 5.6, 10.19], [3.18, 7.62, 10.76], [1.5, -0.34, 10.93], [4.47, 5.71, 12.63], [5.75, 8.16, 12.78], [3.2, 10.18, 13.36], [2.99, 7.42, 13.51], [4.47, 8.3, 15.19], [4.24, 5.53, 15.42], [7.01, 7.59, 15.96], [2.99, 10.01, 16.03], [3.08, 5.69, 17.99], [4.22, 8.18, 17.89], [4.18, -0.19, 18.57], [6.53, 7.57, 18.72], [9.74, 0.49, 7.39], [11.05, 2.99, 7.7], [8.5, 5.09, 8.21], [8.38, 2.29, 8.22], [9.77, 3.15, 10.06], [9.61, 0.39, 10.19], [7.02, 2.42, 10.76], [8.32, 4.87, 10.93], [8.3, 0.5, 12.63], [9.59, 2.95, 12.78], [7.03, 4.97, 13.36], [6.83, 2.22, 13.51], [8.32, 3.07, 15.22], [8.11, 0.34, 15.46], [10.91, 2.33, 15.98], [6.8, 4.77, 16.09], [6.94, 0.45, 18.07], [8.3, 2.92, 17.93], [10.78, 5.01, 18.3], [11.18, 2.28, 19.44], [11.23, 5.7, 7.39], [9.56, -2.21, 7.7], [7.01, -0.12, 8.21], [6.89, -2.91, 8.22], [8.28, -2.06, 10.06], [11.1, 5.6, 10.19], [5.53, -2.79, 10.76], [6.83, -0.34, 10.93], [9.8, 5.71, 12.63], [8.1, -2.25, 12.78], [5.54, -0.23, 13.36], [5.34, -2.99, 13.51], [6.83, -2.1, 15.2], [9.6, 5.54, 15.33], [9.38, -2.85, 16.0], [5.37, -0.39, 16.13], [8.3, 5.67, 17.66], [6.67, -2.36, 17.86], [9.56, -0.2, 18.75], [9.19, -3.05, 19.02], [4.65, 0.25, 31.08], [5.62, 8.72, 30.7], [9.47, 3.23, 30.47], [4.68, -1.64, 30.47], [7.39, 1.15, 30.1], [6.7, -1.67, 29.9], [9.45, 1.35, 29.86], [7.41, 6.87, 29.62], [2.32, 6.56, 29.31], [9.29, -0.56, 29.02], [4.24, -0.82, 28.55], [9.41, 4.98, 28.35], [9.0, 2.14, 27.95], [6.7, 0.11, 27.69], [6.2, -2.7, 27.33], [11.5, 3.11, 27.04], [1.79, 5.49, 26.71], [8.98, 5.8, 26.52], [8.71, -1.7, 26.36], [3.48, -1.91, 26.03], [6.19, 0.98, 25.88], [8.81, 3.88, 25.74], [8.25, 1.08, 25.38], [5.98, -0.93, 25.08], [8.51, 6.69, 24.73], [10.75, 2.02, 24.43], [5.79, 1.88, 24.03], [3.48, -0.18, 23.85], [5.95, 7.46, 23.41], [8.27, 2.75, 23.13], [7.73, -0.06, 22.79], [10.29, 2.86, 22.58], [5.52, -2.13, 22.4], [3.12, 8.05, 22.0], [7.62, -1.98, 21.95], [10.03, 0.99, 21.68], [5.07, 0.74, 21.59], [2.91, -1.2, 21.19], [9.55, 3.81, 20.87], [7.4, 1.75, 20.61], [6.99, -0.96, 20.28], [8.2, 6.41, 20.02], [9.24, -2.36, 31.08], [10.2, 6.12, 30.7], [4.89, 5.84, 30.47], [9.26, -4.24, 30.47], [2.8, 3.76, 30.1], [2.12, 0.94, 29.9], [4.86, 3.95, 29.86], [2.82, 9.48, 29.62], [6.9, 3.96, 29.31], [4.71, 2.04, 29.02], [8.83, -3.43, 28.55], [4.83, 7.58, 28.35], [4.42, 4.75, 27.95], [2.12, 2.71, 27.69], [1.62, -0.1, 27.33], [6.92, 5.71, 27.04], [6.38, 2.89, 26.71], [4.39, 8.4, 26.52], [4.13, 0.9, 26.36], [8.07, -4.51, 26.03], [1.61, 3.58, 25.88], [4.23, 6.48, 25.74], [3.67, 3.68, 25.38], [1.39, 1.66, 25.12], [3.96, 9.23, 24.69], [6.12, 4.67, 24.47], [10.38, -0.77, 24.0], [8.02, -2.81, 23.8], [10.57, 4.79, 23.36], [3.72, 5.45, 23.12], [3.2, 2.67, 22.8], [5.76, 5.55, 22.6], [1.02, 0.55, 22.56], [7.83, 5.49, 22.35], [3.04, 0.7, 22.06], [5.54, 3.73, 21.64], [9.71, -1.83, 21.41], [7.52, -3.9, 21.12], [5.24, 6.56, 20.82], [3.04, 4.64, 20.5], [2.5, 1.59, 20.33], [3.38, 9.97, 20.18]], "largest_force_eV_per_A": 0.046}, "run_times": ["structure search with the learned potential PET-MAD and D3 (164 atoms): 306 s on 16 vCPUs (AMD EPYC).", "r²SCAN+rVV10 relaxation of a slab in our DFT code, 7 runs (80 to 164 atoms): 116 to 707 s each on 16 vCPUs (AMD EPYC, Intel Xeon).", "r²SCAN+rVV10 single point of a slab in our DFT code, 3 runs (164 atoms): 218 to 273 s each on 60 vCPUs (AMD EPYC, Intel Xeon).", "r²SCAN+rVV10 single point of a slab in our DFT code, 4 runs (80 to 84 atoms): 72 to 153 s each on 16 vCPUs (AMD EPYC)."]}